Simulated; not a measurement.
{"formula": "Y2AlSi2", "space_group": "Immm", "property": "plasma frequency and Fermi velocity", "method": {"name": "r²SCAN", "program": "The DFT code and BoltzTraP2 26.3.1", "known_error": "In our tests on 28 metals, its plasma frequencies missed the measured ones by 13% in the median and were mostly too high, most of all in the magnets Fe and FeSn, at 1.7 and 2.6 times the measured."}, "notes": ["BoltzTraP2 interpolated the bands from 331 irreducible k-points. The sums over the Fermi surface are at 300 K, without spin–orbit coupling. The plasma frequency is Drude's, unscreened. All electrons are taken to have one mean free path λ, which isn't calculated. Correlations that make electrons heavier are left out."], "structure": {"cell": {"a": 4.082, "b": 5.698, "c": 8.751}, "sites": [["Y", "4i", 0, 0, 0.2899], ["Al", "2b", 0, 0.5, 0.5], ["Si", "4g", 0, 0.2899, 0]], "relaxed_in": "r²SCAN", "starting_structure": "a measured one from the Crystallography Open Database"}, "values": {"plasma_frequency_eV": 4.01, "rms_fermi_velocity_1e5_m_per_s": 5.2, "resistivity_times_mean_free_path_1e-16_ohm_m2": 17.7, "lowest_plasma_frequency_eV": 3.11, "highest_plasma_frequency_eV": 5.1, "resistivity_times_mean_free_path_along_best_axis_1e-16_ohm_m2": 11.8, "resistivity_times_mean_free_path_along_worst_axis_1e-16_ohm_m2": 26.1}, "ground_state": {"method": "r²SCAN", "program": "dft", "energy_above_hull_meV_per_atom": 0, "magnetic_order": "none"}, "notes_on_the_results": {"notes": ["The plasma frequency is 5.10 eV along b, 3.56 along a and 3.11 along c, with a root mean square of 4.01.", "The resistivity times λ is 11.8 × 10⁻¹⁶ Ω m² along b, 21.4 along a and 26.1 along c, with a harmonic mean of 17.7."]}, "run_times": {"this_property": ["r²SCAN single point with band energies, 3 runs (5 atoms, 576 k-points): from 8 s (bands at 136 k-points) to 8 s (bands at 320 k-points) on 4 vCPUs (AMD EPYC), summing to 24 s.", "BoltzTraP2, band interpolation and Boltzmann transport, 2 runs (5 atoms, 3 bands): 6 s (136 irreducible k-points) and 6 s (331 irreducible k-points) on 4 vCPUs (Intel Xeon).", "Together these used 2.4 vCPU-minutes."]}}